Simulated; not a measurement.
{"formula": "Sc5HfPd6", "space_group": "Immm", "property": "orbital make-up of the electronic states", "method": {"name": "r²SCAN, with Löwdin's projections of the states", "program": "our DFT code", "known_error": "In our tests on 61 crystals, our DFT code and VASP agreed within 0.05 eV on a centre and 1 point on a share nine times in ten, but another choice of orbitals often changes a share by 10 to 60% of itself, and typically moves a centre by 0.1 eV, or by 0.3 for an early metal's d and 0.7 for a metal's p."}, "notes": ["Our DFT code projects the states on free atoms' orbitals, made orthogonal by Löwdin's method, and our own script averages over energy, so counts and shares are approximate.", "A shell's centre is the mean energy of the middle 80% of its filled states, over all its element's atoms, and its marks are the means around their 10% and 90% points. Its count includes its share of the bonds, so a formally empty shell has one too.", "Energies are from the Fermi level, and states are counted down to −12 eV, or −17 for Sc 3d and Hf 5d. A shell may have gaps between its marks, so its centre is a mean and needn't be a level. Weight in a distant band can pull a mark far out, and the centre too.", "Densities of states are of both spins, and are converged to about 5%, except beside narrow peaks and in dips. Those at the Fermi level are averaged over about 0.1 eV, so beside a steep edge they take in its tail.", "The rest of the states lies in shells that aren't named, such as most elements' outer s, or in no orbital, as between the atoms. Most metals' empty p shells aren't projected on, so their neighbours' counts and shares take in part of that weight.", "The d shell of Sc is wide enough to take in part of the neighbours' states, so its weight in the filled states and at the Fermi level can be too high.", "These states are calculated without spin–orbit coupling, which would split Hf 5d."], "structure": {"cell": {"a": 4.664, "b": 6.619, "c": 13.985}, "sites": [["Sc", "2a", 0, 0, 0], ["Sc", "4i", 0, 0, 0.3302], ["Sc", "4j", 0.5, 0, 0.1659], ["Hf", "2d", 0.5, 0, 0.5], ["Pd", "4h", 0, 0.2384, 0.5], ["Pd", "8l", 0, 0.255, 0.1625]], "relaxed_in": "r²SCAN", "starting_structure": "a calculated one from the Alexandria database"}, "values": {"filled_shells": {"Sc 3d": {"electrons_per_atom": 1.7, "centre_eV": -2.46, "lower_mark_eV": -4.7, "upper_mark_eV": -0.3}, "Hf 5d": {"electrons_per_atom": 2.9, "centre_eV": -2.93, "lower_mark_eV": -4.9, "upper_mark_eV": -0.4}, "Pd 4d": {"electrons_per_atom": 9.3, "centre_eV": -3.8, "lower_mark_eV": -4.7, "upper_mark_eV": -2.6}}, "states_at_the_fermi_level_per_eV_per_atom": 0.68, "mean_states_per_eV_per_atom_in_ranges_from_the_fermi_level": {"−1.5 to 0 eV": 0.5, "−0.3 to 0 eV": 0.57, "0 to 0.3 eV": 0.82, "0 to 1.5 eV": 1.17}, "shares_at_the_fermi_level_percent": {"Sc 3d": 47, "Pd 4d": 16, "Hf 5d": 11, "the rest": 27}, "states_at_the_fermi_level_per_eV_per_atom_of_its_element": {"Sc 3d": 0.77, "Hf 5d": 0.87, "Pd 4d": 0.21}}, "ground_state": {"method": "r²SCAN", "program": "our DFT code", "energy_above_hull_meV_per_atom": 12, "magnetic_order": "none"}, "notes_on_the_results": {"notes": ["Within 1.5 eV of the Fermi level the density of states, per eV and atom and averaged over about 0.1 eV, is highest (1.78) at +0.95 eV. It stays above half of that from +0.43 to +1.23 eV. Within 1.5 eV of the Fermi level it is lowest (0.37) at −1.25 eV."]}, "run_times": {"this_property": ["Our DFT code, r²SCAN single point with density of states (12 atoms, 8×8×8 k-mesh, 15×15×15 k-mesh for the density of states): 83 s on 16 vCPUs (AMD EPYC)."]}}